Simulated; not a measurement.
{"formula": "KNaTe", "space_group": "Pnma", "property": "point defect", "of": {"defect": "Na vacancy"}, "method": {"name": "r²SCAN+rVV10 supercell at one k-point, searched from several starting structures in PBEsol, corrected for its size, and set against HSE06's band edges", "program": "VASP 6.6.1, with our DFT code for the band edges and the permittivity, and pydefect 0.10.1 for the correction", "known_error": "This sort of defect wasn't checked systematically, but donors' levels deeper than 0.1 eV were 0.4 eV from measured ones on average, and anion vacancies' 0.6 eV, and localised holes were up to 0.8 eV too deep; formation energies were 0.5 eV off for Schottky and Frenkel pairs, nearly all in halides, and a like calculation of neutral oxygen vacancies was 0.8 eV off."}, "notes": ["The remaining notes are on the crystal's structure and ground state.", "The gap in r²SCAN+rVV10 is typically 20 to 30% too narrow, by our tests.", "With spin–orbit coupling a gap in r²SCAN+rVV10 is usually too narrow, so it needn't be nearer the real one than the gap without."], "caution": "Some of these results are doubtful; see the notes after them.", "values": {"host_band_gap_eV": 2.89, "stable_charges": [0, -1], "further_charges_may_be_stable": true, "transition_levels": [{"charges": "0/-1", "above_valence_band_eV": 0.73, "below_conduction_band_eV": 2.16, "kind": "hole localised at the defect"}], "formation_energy_with_fermi_level_at_valence_band_top_eV": {"0": 0.86, "-1": 1.59}, "formation_energy_with_fermi_level_in_mid_gap_eV": 0.14, "growth_for_these_energies": {"favours_the_defect": "most", "chemical_potentials_from_elements_at_0_K_eV": {"Na": -1.59}, "in_equilibrium_with": ["solid K₂Te₂ (structure by analogy)"]}, "opposite_growth": {"chemical_potentials_from_elements_at_0_K_eV": {"Na": 0.0}, "in_equilibrium_with": ["elemental Na"], "adds_to_formation_energy_eV": 1.59}, "unpaired_electrons": {"0": 1, "-1": 0}, "capture_of_a_carrier": {"charge_before": 0, "captures": "electron", "zero_phonon_line_eV": 2.16, "relaxation_energy_eV": 0.4, "mean_phonon_energy_meV": 17, "huang_rhys_factor": 23.9, "classical_barrier_to_nonradiative_capture_eV": 1.91, "emission_peak_if_radiative_eV": 1.76, "emission_width_at_300_K_eV": 0.35}}, "structure": {"cell": {"a": 8.491, "b": 5.106, "c": 9.186}, "sites": [["K", "4c", 0.0113, 0.25, 0.1892], ["Na", "4c", 0.1473, 0.25, 0.5747], ["Te", "4c", 0.2767, 0.25, 0.8952]], "relaxed_in": "r²SCAN+rVV10", "starting_structure": "a measured one from the Crystallography Open Database"}, "ground_state": {"method": "r²SCAN+rVV10", "program": "our DFT code", "energy_above_hull_meV_per_atom": 0, "magnetic_order": "none"}, "notes_on_the_results": {"notes": ["Charges from +1 to −1 were calculated, in a supercell of 48 atoms whose images lie 12.5 Å apart. There, at one k-point, VASP relaxed five defect structures with PBEsol, and then, with r²SCAN+rVV10, the best at each charge that the defect held. A relaxation stops, often at its first step in the second functional, once it is predicted to gain under 4 meV more in the first or 8 meV in the second, and that gain is counted. One that runs out of steps may have up to 50 meV left. The size correction (after Kumagai and Oba) uses a static permittivity of 7.4 to 8.1 by axis.", "Aligned by the mean electrostatic potential, HSE06's valence-band top lies 0.27 eV below r²SCAN+rVV10's, and its conduction-band bottom 0.04 eV below r²SCAN+rVV10's, whose gap is 2.66 eV with the supercell's settings. These values leave out spin–orbit coupling, which narrows the ground state's gap by 0.20 eV. Unless it is said below, a deep level stays put while those edges move, so its depth changes by that edge's shift.", "At the level (0/−1) the hole is localised on a single Te (one with 6 K and 3 Na neighbours). Its energy is taken from the orbital that it empties, in the distorted cell with that orbital filled, since r²SCAN would spread it out, and moves with the valence-band top from r²SCAN to HSE06. It isn't known whether the defect can turn positive, since no starting structure put a second hole into the first one's distortion.", "At a charge of −1, its 4 nearest Te (at first 3.11 to 3.16 Å away) move about 0.15 Å outwards, and its 3 nearest K (at first 3.61 to 3.72 Å away) move about 0.3 Å inwards. At a charge of 0 the defect has the localised hole. 64% of its orbital is on one Te, with 13% in all on two more Te, up to 5.0 Å away. The first Te's 3 bonds to Na, of 3.10 to 3.15 Å, lengthen by 0.10 Å, and its 6 bonds to K, of 3.48 to 4.16 Å, lengthen by between 0.08 and 0.13 Å.", "At a charge of 0 the defect can capture an electron from the conduction-band bottom, which frees 2.16 eV. The atoms then move, by 3.7 amu^½ Å in mass-weighted distance, and give 0.40 eV to phonons, so the emission peaks at 1.76 eV. Of that relaxation, 0.19 eV is the correction for the cell's size, mostly for the ions' polarisation beyond it. The motion and its forces are only those within the cell. By the forces that set off that motion, the phonons' mean energy is 17 meV, and so the Huang–Rhys factor is 24. That makes the band 0.19 eV wide at half its height in the cold, and 0.35 eV at 300 K. The two states' parabolas cross 1.9 eV up, which is the classical barrier to capture without light. Any error in HSE06's gap passes into these energies. Stiff modes rule the phonons' mean energy, so the Huang–Rhys factor is a lower bound. In our tests in GaN, this method's emission peaks were 0.15 to 0.9 eV too low.", "With the Fermi level less than 1.31 eV below the conduction-band bottom its energy is below zero, so it would form until it had pushed the Fermi level back.", "HSE06 often makes so wide a gap too narrow, by a few tenths of an eV or, in the widest, by over 2 eV, so levels may lie further from one edge or both than is given, and one just inside the true gap may be missed. The edges' error also passes into the formation energies of charged states, and of those with a shallow or localised carrier.", "The remaining notes are on the crystal's structure and ground state.", "An estimate puts this formula's other structure higher. It rests on a stored DFT result in our DFT code's r²SCAN, shifted by a fit to the scale of our DFT code's r²SCAN+rVV10. Only the shift depends on a structure that a learned potential relaxed."]}, "run_times": {"this_property": ["Our DFT code, r²SCAN single point, 2 runs (12 atoms): 6 s (24 k-points) and 15 s (90 k-points) on 4 vCPUs (Intel Xeon).", "Our DFT code, r²SCAN single point with band energies (12 atoms, 24 k-points, bands at 54 k-points): 7 s on 16 vCPUs (Intel Xeon).", "Our DFT code, r²SCAN single point with band energies, 2 runs (12 atoms, bands at 4 k-points): 9 s (24 k-points) and 12 s (54 k-points) on 4 vCPUs (Intel Xeon).", "Our DFT code, HSE06 single point (12 atoms, 45 k-points): 58 s on 16 vCPUs (Intel Xeon).", "Our DFT code, r²SCAN DFPT Γ-point phonons, permittivity and Born charges with their ground state (12 atoms, 54 k-points, 360-point k-mesh for the field's response in a reduced basis): 7.0 min on 16 vCPUs (Intel Xeon).", "pydefect, finite-size charge corrections, 9 runs: 2 to 3 s each on 4 vCPUs (AMD EPYC), summing to 21 s.", "Its runs, timed or not, include those on the perfect crystal, and any on an element, but not those behind its hull of competing phases."]}}